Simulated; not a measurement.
{"formula": "AlS", "space_group": "Pnnm", "property": "spin–orbit splittings at the band edges", "method": {"name": "r²SCAN with spin–orbit coupling", "program": "dft", "known_error": "In our tests on 11 semiconductors with no atom heavier than tellurium, r²SCAN's split-off energies were typically 5% under the measured ones (in Carrier and Wei, arXiv:cond-mat/0403409), while its gaps are usually too narrow, and its spin splittings have had only one test against measurement (Sakano et al., arXiv:1205.3005)."}, "notes": ["The bands, and so the gap, were made self-consistent with spin–orbit coupling, with no atom moved.", "The crystal has an inversion, which with time reversal keeps every level twofold, so no band's spins are split.", "Coordinates of k are in the reciprocal axes of the conventional cell.", "The remaining notes are on the crystal's structure and ground state.", "The gap in r²SCAN is typically 20 to 30% too narrow, by our tests."], "caution": "The crystal's structure or ground state is in some doubt; see the notes after the results.", "values": {"r²SCAN_gap_without_the_coupling_eV": 2.12, "r²SCAN_gap_with_the_coupling_eV": 2.12, "valence_top_at": "Γ", "conduction_bottom_at": "near k = (0.13, 0.25, 0.5)", "valence_spin_splitting_meV": 0, "valence_spin_splitting_coefficient_α_eV_Å": 0, "conduction_spin_splitting_meV": 0, "conduction_spin_splitting_coefficient_α_eV_Å": 0}, "structure": {"cell": {"a": 5.538, "b": 9.232, "c": 3.627}, "sites": [["Al", "4g", 0.0867, 0.1302, 0], ["S", "4g", 0.1685, 0.6708, 0]], "relaxed_in": "r²SCAN", "starting_structure": "a calculated one from the Alexandria database"}, "ground_state": {"method": "r²SCAN", "program": "dft", "energy_above_hull_meV_per_atom": 63, "magnetic_order": "none"}, "notes_on_the_results": {"notes": ["Without the coupling, neither edge is a threefold level that lies clear of the other bands, so no split-off energy is given.", "The remaining notes are on the crystal's structure and ground state.", "Another structure of this formula, one built by analogy with a form of GaS, in space group P6_3/mmc, lies 45 meV per atom below the crystal."]}, "run_times": {"this_property": ["r²SCAN+SOC single point with band energies (8 atoms, 48 k-points, with a search for the band edges over many further k-points): 5 s on 16 vCPUs (Intel Xeon)."]}}